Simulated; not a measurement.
{"property": "core-level binding energies and their shifts (XPS)", "surface": "hydroxylated α-Al₂O₃(0001), with 15.3 bridging OH per nm²", "species": "In(acac)3 (tris(acetylacetonato)indium), adsorbed whole. Its In is bonded to 1 O of the surface. It accepts 5 hydrogen bonds.", "structure_from": "r²SCAN+rVV10 in our DFT code relaxed it, after a search with a learned potential. It's the lowest structure found in which the adsorbate stays whole, and its reactions, which may lead lower, weren't searched for. In that functional it lies at -1.91 eV from the clean slab and the free adsorbate.", "series": ["Core levels after adsorption of compounds of In on hydroxylated α-Al₂O₃(0001), with 15.3 bridging OH per nm², changing the ligands", "Core levels after adsorption of the compounds M(acac)3 on hydroxylated α-Al₂O₃(0001), with 15.3 bridging OH per nm², changing the central atom M", "Core levels after adsorption of In(acac)3 on hydroxylated crystalline oxides, changing the oxide", "Core levels after adsorption of In(acac)3 on the metals, nitrides and oxides that meet in selective deposition, changing the surface"], "slab": "The slab was cut from the bulk crystal, with 4 Al–O₃–Al layers, of which the lowest is held. Each outer Al was replaced by three H. Its back is bare and relaxed. Here its cell has 49 Al, 90 O, 42 H, In and 15 C in all, on 1.37 nm², which makes 0.73 of the added species per nm².", "definition": "A binding energy is the energy that takes one electron out of that atom's core shell, with the other electrons relaxed and the nuclei held, as in the main line of an X-ray photoelectron spectrum (XPS). It counts from the clean face's vacuum level, with the substrate's own lines held where they are on the clean face, as spectra are aligned in practice. A measured spectrum counts from the sample's Fermi level, and so lies several eV lower, so it's the distances between the lines here, the substrate's included, that compare with one. A shift is this line less the other, so that a positive one is a higher binding energy. Its initial-state part is the change in the depth of the shell's Kohn–Sham level without a hole, and its final-state part is the rest, which is negative where the hole is better screened. Satellites, multiplets and vibrations are left out.", "method": "Plane-wave PAW DFT in VASP 6.6.1, in r²SCAN, HSE06 and PBEsol, all on that one structure, with a cutoff of 450 eV, real-space projectors, Gaussian smearing of 0.05 eV, the Γ point, and the Coulomb kernel cut off across the vacuum. The PAW files are Al_GW, O, H, In_d and C. Each energy is the difference of two self-consistent total energies, with and without the hole (ΔSCF). The hole is spherical and has no spin, and the rest of the core is frozen. The runs have no spin. The electron leaves the slab. Our own classical correction turns the thin slab, with a hole in every cell, into a thick solid with one hole. It treats the hole as a charge in a layered dielectric (after Komsa and Pasquarello, Phys. Rev. Lett. 110, 095505, 2013), whose permittivity is the slab's own answer to a field in r²SCAN. With a hole the bands' fillings are held, with few or no empty bands, so VASP's warnings of too few bands and of their order are expected. The energy is minimised until a step gains under 3 meV, or for at most 16 steps (twice, if those still gain over 30), in PBEsol from the ground state's orbitals, and then in each other functional from the last one's. That aims at the state which grows out of the ground state, though where the hole pulls an empty level down, electrons can drift into it. Charges are Bader's, from critic2, and count the hole's own. They're only a rough guide to a shift, since a hole makes its atom's basin swell, and the border between two atoms of one element moves easily. So a species' gain of Bader electrons overstates what the hole draws from the slab, most of all where its atom is bonded to the surface. A bond here is a distance within about 0.4 Å of the sum of two covalent radii.", "scale": "The calculation gives only differences, so each functional is made to match one measured line of each element, which no shift depends on: In 3d5/2 at 443.9 eV from the Fermi level in indium (as given by the X-Ray Data Booklet), with HSE06 made to match r²SCAN on InMe3 gas instead; O 1s at 539.9 eV in H2O gas (as given by Ozaki et al., 2016); C 1s at 290.84 eV in CH4 gas (as given by Wang and Chong, 2025); Al 2p3/2 at 72.7 eV from the Fermi level in aluminium (as given by Preobrajenski et al., 2021), with HSE06 made to match r²SCAN on AlCl3 gas instead. ", "known_errors": "Our lab check was on OH, water and small molecules on oxides, half of them on TiO₂. r²SCAN missed 14 measured shifts between two lines of one element in one sample by 0.30 eV on average, or 11% of their mean size (HSE06 by 0.31 eV and PBEsol by 0.29 eV), and by 1.1 at most, and had the right sign in 14 of the 14 of 0.2 eV or more. It missed 4 distances between lines of unlike elements by 0.34 eV on average, or 0.16% (HSE06 by 0.26 eV and PBEsol by 0.53 eV), and by 0.5 at most. That met our own marks. It had no case like this one, with such a species on this sort of substrate, so these values' errors may be larger. The scale of In and Al is set in a metallic crystal, and carries over to other materials less well. On such scales r²SCAN's binding energies of gases were off from measurements by -0.1 to +0.1 eV for Sn, -1.2 to -0.3 eV for Ti, -1.1 to -0.3 eV for Cr, +0.3 to +0.4 eV for Fe and +0.2 to +0.9 eV for Co (at most 0.3%), and no other element was tested. A distance between such a line and another element's has that error too, and shifts between like compounds should be surer. On the molecules by which we chose the PAW files, r²SCAN's shifts differed on average from those of all-electron PySCF, whose whole core relaxes, by 0.04 eV for In (2%; 3 molecules; 0.08 eV in the final-state part alone), 0.03 eV for O (2%; 8 molecules; 0.05 eV in the final-state part alone), 0.05 eV for C (1%; 10 molecules; 0.03 eV in the final-state part alone) and 0.15 eV for Al (6%; 6 molecules; 0.09 eV in the final-state part alone). In tests on a few insulators and semiconductors, a line moved by 0.03 eV on average and 0.16 at most with the holes twice as far apart, at the same coverage (21 holes, in PBEsol); by 0.03 eV on average and 0.10 at most with a thicker slab (9 holes, in PBEsol); by 0.01 eV on average and 0.08 at most with a finer k-mesh (15 holes, in PBEsol); by 0.03 eV on average and 0.13 at most with a cutoff of 600 eV and exact projectors (9 holes, in r²SCAN). Between our thin slabs of one compound, the distance of the substrate's own lines from each other varies by up to about 0.4 eV (0.7 in SrTiO₃). No shift of a surface species from a free molecule was checked against measurements, and such a one also has the error of the face's vacuum level. The lines are for this coverage, and include the field of the species in the other cells. In three PBEsol tests outside metals, a quarter of the coverage moved a line by 0.14 to 0.37 eV, or 14 to 27% of the species' change to the vacuum level. A line also depends on its structure: bonds 0.02 Å shorter moved one molecule's Hf 4f by 0.22 eV.", "substrate": {"about": "Its own lines are of a hole on one atom near the clean slab's middle, which is only 4 Å under its outermost atoms, moved by their initial-state shifts to the mean of that element's atoms there.", "binding_energy_eV": {"Al 2p3/2": {"r²SCAN": 77.52, "HSE06": 77.42, "PBEsol": 77.28}, "O 1s": {"r²SCAN": 534.24, "HSE06": 534.16, "PBEsol": 534.34}}, "standard_deviation_of_those_atoms'_levels_in_r²SCAN_eV": {"Al": 0.13, "O": 0.04}, "electronic_permittivity_in_the_slab's_middle_in_r²SCAN": 3.1, "change_of_the_vacuum_level_from_the_clean_face's_in_r²SCAN_eV": -0.17}, "lines": [{"line": "In 3d5/2", "atom": "In1", "which_is": "In in In(acac)3, bonded to 6 O, and to O of the surface", "atoms_like_it_with_itself": 1, "bond_lengths_ang": {"O": [2.14, 2.21, 2.22, 2.23, 2.24, 2.36], "surface O": [2.22]}, "height_over_the_clean_face's_outermost_heavy_atom_ang": 2.4, "binding_energy_eV": {"r²SCAN": 449.52, "HSE06": 449.59, "PBEsol": 449.34}, "shifts": [{"from": "free In(acac)3's In bonded to 6 O", "eV": {"r²SCAN": -0.25, "HSE06": -0.26, "PBEsol": -0.38}, "initial-state_part_in_r²SCAN_eV": 0.53, "final-state_part_in_r²SCAN_eV": -0.78}], "in_r²SCAN": {"bader_charge_without_and_with_the_hole_e": [2.08, 2.52], "species'_gain_of_bader_electrons_with_the_hole": 0.16, "correction_for_the_hole's_images_already_included_eV": 2.58}}, {"line": "O 1s", "atom": "O2", "which_is": "O in In(acac)3, bonded to C and In", "atoms_like_it_with_itself": 6, "bond_lengths_ang": {"C": [1.27], "In": [2.24]}, "hydrogen_bonds": ["accepted from O, 1.99 Å from the H"], "height_over_the_clean_face's_outermost_heavy_atom_ang": 2.5, "binding_energy_eV": {"r²SCAN": 535.88, "HSE06": 535.8, "PBEsol": 535.94}, "shifts": [{"from": "the substrate's own line", "eV": {"r²SCAN": 1.64, "HSE06": 1.65, "PBEsol": 1.6}, "initial-state_part_in_r²SCAN_eV": 1.8, "final-state_part_in_r²SCAN_eV": -0.16}, {"from": "free In(acac)3's O bonded to C and In", "eV": {"r²SCAN": -0.9, "HSE06": -0.92, "PBEsol": -0.92}, "initial-state_part_in_r²SCAN_eV": -0.1, "final-state_part_in_r²SCAN_eV": -0.8}], "in_r²SCAN": {"bader_charge_without_and_with_the_hole_e": [-1.23, -0.74], "species'_gain_of_bader_electrons_with_the_hole": 0.12, "range_of_the_like_atoms'_initial-state_shifts_from_this_one_eV": [-0.09, 0.14], "correction_for_the_hole's_images_already_included_eV": 2.58}}, {"line": "C 1s", "atom": "C3", "which_is": "C in In(acac)3, bonded to O and 2 C", "atoms_like_it_with_itself": 6, "bond_lengths_ang": {"O": [1.27], "C": [1.41, 1.5]}, "height_over_the_clean_face's_outermost_heavy_atom_ang": 3.0, "doubt": "Its energy was slow to settle, probably as electrons drifted into a level that the hole pulls down. So every functional's value may include some or all of that transfer, and a measured line may be split, or lie higher. ", "binding_energy_eV": {"r²SCAN": 291.36, "HSE06": 291.57, "PBEsol": 291.3}, "shifts": [{"from": "free In(acac)3's C bonded to O and 2 C", "eV": {"r²SCAN": -0.87, "HSE06": -0.84, "PBEsol": -0.91}, "initial-state_part_in_r²SCAN_eV": -0.05, "final-state_part_in_r²SCAN_eV": -0.82}], "in_r²SCAN": {"bader_charge_without_and_with_the_hole_e": [0.77, -0.35], "species'_gain_of_bader_electrons_with_the_hole": 0.13, "range_of_the_like_atoms'_initial-state_shifts_from_this_one_eV": [-0.05, 0.1], "correction_for_the_hole's_images_already_included_eV": 2.59}}, {"line": "C 1s", "atom": "C4", "which_is": "C in In(acac)3, bonded to 3 H and C", "atoms_like_it_with_itself": 6, "bond_lengths_ang": {"H": [1.09, 1.09, 1.1], "C": [1.5]}, "height_over_the_clean_face's_outermost_heavy_atom_ang": 3.3, "binding_energy_eV": {"r²SCAN": 289.58, "HSE06": 289.63, "PBEsol": 289.53}, "shifts": [{"from": "free In(acac)3's C bonded to 3 H and C", "eV": {"r²SCAN": -0.87, "HSE06": -0.86, "PBEsol": -0.92}, "initial-state_part_in_r²SCAN_eV": -0.02, "final-state_part_in_r²SCAN_eV": -0.85}], "in_r²SCAN": {"bader_charge_without_and_with_the_hole_e": [-0.01, -1.12], "species'_gain_of_bader_electrons_with_the_hole": 0.08, "range_of_the_like_atoms'_initial-state_shifts_from_this_one_eV": [-0.16, 0.12], "correction_for_the_hole's_images_already_included_eV": 2.63}}, {"line": "C 1s", "atom": "C5", "which_is": "C in In(acac)3, bonded to H and 2 C", "atoms_like_it_with_itself": 3, "bond_lengths_ang": {"H": [1.08], "C": [1.39, 1.41]}, "height_over_the_clean_face's_outermost_heavy_atom_ang": 3.4, "binding_energy_eV": {"r²SCAN": 288.65, "HSE06": 288.64, "PBEsol": 288.72}, "shifts": [{"from": "free In(acac)3's C bonded to H and 2 C", "eV": {"r²SCAN": -0.76, "HSE06": -0.77, "PBEsol": -0.79}, "initial-state_part_in_r²SCAN_eV": 0.04, "final-state_part_in_r²SCAN_eV": -0.8}], "in_r²SCAN": {"bader_charge_without_and_with_the_hole_e": [0.1, -1.26], "species'_gain_of_bader_electrons_with_the_hole": 0.1, "range_of_the_like_atoms'_initial-state_shifts_from_this_one_eV": [-0.04, 0.03], "correction_for_the_hole's_images_already_included_eV": 2.62}}, {"line": "O 1s", "atom": "O6", "which_is": "surface O bonded to H and 2 Al, and to In of the species", "atoms_like_it_with_itself": 1, "bond_lengths_ang": {"H": [0.99], "Al": [1.9, 2.16], "species In": [2.22]}, "hydrogen_bonds": ["donated to O, 2.04 Å from the H", "donated to O, 2.08 Å from the H"], "height_over_the_clean_face's_outermost_heavy_atom_ang": 0.2, "binding_energy_eV": {"r²SCAN": 536.11, "HSE06": 536.06, "PBEsol": 536.07}, "shifts": [{"from": "the substrate's own line", "eV": {"r²SCAN": 1.87, "HSE06": 1.91, "PBEsol": 1.73}, "initial-state_part_in_r²SCAN_eV": 1.77, "final-state_part_in_r²SCAN_eV": 0.1}], "in_r²SCAN": {"bader_charge_without_and_with_the_hole_e": [-1.45, null], "correction_for_the_hole's_images_already_included_eV": 2.42}}], "agreement_of_the_functionals": {"shifts_whose_sign_they_agree_on": 7, "shifts_whose_sign_they_disagree_on": 0, "their_mean_span": "0.08 eV, or 7% of the shifts' mean size"}, "clean_face's_top_atoms'_binding_energies_in_r²SCAN_eV": ["O bonded to H and 2 Al, 0.0 Å deep: 535.89", "O bonded to 4 Al, 2.2 Å deep: 534.48"], "structure": {"about": "In Å, with z along the outward normal. The atoms with lines are numbered, and the rest of the species and the slab's nearest atoms follow.", "cell_ang": [[12.576, 0.0, 0.0], [-6.288, 10.891, 0.0], [0.0, 0.0, 24.0]], "atoms": ["In1 0.00 0.00 0.00", "O2 1.12 -1.94 0.11", "C3 -0.30 3.24 0.64", "C4 0.42 4.53 0.89", "C5 -1.65 3.10 1.03", "O6 0.20 0.17 -2.21", "C 4.15 1.49 0.78", "C 2.76 1.00 1.08", "O 2.17 0.43 0.12", "C 2.23 1.20 2.36", "C 0.96 0.80 2.81", "C 0.57 1.08 4.24", "O 0.07 0.20 2.13", "H 4.74 0.66 0.38", "H 4.66 1.91 1.65", "H 4.08 2.25 -0.01", "H 2.86 1.70 3.08", "H 0.28 0.15 4.71", "H 1.37 1.55 4.81", "H -0.31 1.73 4.24", "O 0.35 2.34 0.03", "C -2.43 2.01 0.66", "C -3.90 1.99 0.95", "O -1.99 1.01 0.01", "H 0.54 5.03 -0.08", "H -0.12 5.19 1.56", "H 1.42 4.32 1.28", "H -2.11 3.92 1.57", "H -4.25 2.89 1.45", "H -4.43 1.84 0.00", "H -4.12 1.12 1.58", "C 1.94 -4.06 0.70", "C 0.80 -3.10 0.51", "C -0.51 -3.52 0.76", "C -1.64 -2.70 0.61", "C -3.01 -3.28 0.84", "O -1.62 -1.49 0.25", "H 2.54 -3.73 1.55", "H 1.60 -5.08 0.88", "H 2.57 -4.03 -0.19", "H -0.67 -4.54 1.09", "H -2.97 -4.25 1.34", "H -3.49 -3.39 -0.14", "H -3.61 -2.58 1.43", "H 0.95 0.81 -2.34", "H 2.97 0.51 -1.52", "H -2.43 0.12 -1.53", "Al 0.55 -1.35 -3.30", "H 1.27 2.90 -1.53", "H -1.36 2.02 -1.55", "H 2.22 -1.72 -1.52", "Al -1.30 0.75 -3.65", "O -3.45 -2.90 -2.40", "H 4.38 -4.33 -1.61", "H -0.27 -2.74 -1.58", "H 1.78 -3.83 -2.40", "H -6.75 1.56 -1.54", "H 6.29 -5.42 -2.38", "O -4.35 1.77 -2.40", "H 2.50 4.99 -1.58", "H -5.58 3.49 -1.58", "O 3.92 -4.02 -2.39", "H -2.70 -2.28 -2.36", "H -3.60 2.38 -2.41", "O 3.74 3.31 -2.38", "H 3.16 -6.22 -1.54", "O 5.53 -6.03 -2.39", "O -1.49 2.22 -2.48"]}, "run_times": ["the ground state of a slab in VASP, in PBEsol and then r²SCAN and then HSE06, with its answer to a field (197 atoms): 1,909 s on 16 vCPUs (AMD EPYC).", "a core hole of a slab in VASP, in PBEsol and then r²SCAN and then HSE06, 6 runs (197 atoms): 1,297 to 1,988 s each on 16 vCPUs (AMD EPYC, Intel Xeon)."]}